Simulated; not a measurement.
{"material": "amorphous Fe₇₀B₃₀", "nominal_atomic_percent": {"B": 30.0, "Fe": 70.0}, "how_its_cells_were_made": "The learned potential PET-OMat-S 1.0 cooled 4 melts of about 100 atoms (starting temperature 2400 to 2600 K) at 65 to 71 K/ps, with its pressure corrected to DFT's, to 45% of their starting temperature, and then to 300 K in a few ps. VASP, in r²SCAN at one k-point, with collinear spin from a ferromagnetic start, then relaxed each glass's atoms and volume at 0 K. So fast a quench leaves more disorder than a real glass has, and the composition may really crystallise or unmix.", "cell": "Number 1 of 4. One cell's values scatter about the glass's.", "atoms_in_the_cell": {"B": 30, "Fe": 70}, "structure": {"method": "A learned potential's quench, relaxed in r²SCAN by VASP.", "cubic_cell_side_angstrom": 9.945, "positions_angstrom": {"B": [[0.33, 8.34, 1.3], [2.83, 9.86, 1.79], [0.8, 1.59, 6.96], [9.8, 3.65, 0.39], [8.27, 9.73, 6.67], [0.22, 6.28, 5.84], [3.07, 3.87, 1.59], [5.12, 7.09, 9.6], [3.5, 9.5, 8.76], [8.75, 8.75, 5.0], [7.15, 4.71, 8.4], [7.61, 5.57, 1.25], [8.56, 4.14, 7.58], [1.17, 8.0, 8.2], [6.8, 6.14, 5.37], [2.72, 8.76, 4.77], [7.81, 0.35, 2.56], [3.76, 4.69, 4.81], [5.76, 9.3, 4.67], [7.72, 8.41, 7.84], [3.99, 6.91, 2.45], [3.81, 1.11, 2.74], [0.99, 0.09, 1.77], [0.25, 7.17, 2.74], [6.68, 2.19, 5.67], [5.71, 2.04, 9.65], [6.37, 3.25, 2.6], [9.35, 4.03, 3.56], [5.49, 5.13, 4.8], [4.98, 2.04, 6.17]], "Fe": [[0.99, 3.46, 2.29], [9.8, 0.18, 8.21], [0.51, 3.31, 8.02], [1.69, 4.26, 0.06], [2.26, 5.69, 2.21], [5.25, 3.13, 4.42], [4.72, 2.67, 1.66], [2.66, 2.12, 6.24], [4.34, 8.97, 3.07], [4.47, 1.13, 7.95], [4.01, 0.66, 4.94], [0.17, 0.37, 5.46], [9.7, 5.42, 1.81], [8.19, 2.71, 9.22], [2.8, 5.17, 8.14], [9.52, 1.6, 2.81], [8.88, 5.19, 9.52], [8.55, 2.05, 6.69], [0.65, 2.72, 4.91], [2.09, 7.15, 6.42], [8.88, 9.88, 0.79], [1.97, 4.67, 5.94], [1.68, 9.29, 9.84], [0.47, 5.86, 7.86], [5.54, 7.11, 4.08], [7.09, 6.79, 9.34], [8.31, 3.57, 1.73], [7.81, 0.56, 4.69], [5.24, 5.37, 8.44], [2.2, 1.56, 8.69], [6.42, 9.08, 0.94], [7.23, 0.47, 8.81], [3.2, 6.67, 4.34], [9.52, 9.15, 3.1], [5.53, 8.65, 8.34], [5.87, 1.04, 3.25], [7.05, 1.66, 1.23], [5.93, 6.8, 1.65], [8.02, 6.25, 7.14], [8.65, 6.81, 4.36], [4.32, 8.52, 6.08], [8.4, 7.4, 1.59], [4.52, 6.2, 6.36], [7.14, 5.12, 3.34], [4.62, 4.88, 2.81], [3.87, 5.62, 0.49], [6.84, 4.27, 6.16], [9.2, 4.46, 5.66], [1.92, 0.55, 3.71], [9.26, 7.87, 9.25], [0.84, 8.02, 4.67], [2.11, 9.58, 6.95], [6.3, 4.19, 0.41], [6.96, 8.13, 5.9], [9.59, 8.07, 6.77], [7.13, 8.55, 3.28], [6.21, 0.4, 6.5], [4.22, 3.83, 6.7], [0.29, 1.75, 0.33], [2.07, 8.11, 2.59], [0.86, 5.45, 4.02], [2.42, 1.86, 1.29], [4.43, 0.58, 0.49], [3.27, 7.48, 8.47], [2.9, 3.04, 3.68], [7.78, 2.83, 4.09], [3.96, 3.25, 9.35], [1.39, 6.74, 0.13], [6.22, 2.84, 7.86], [3.81, 8.19, 0.74]]}}, "density": {"method": "The volume that VASP's r²SCAN gave after the learned potential's quench.", "known_error": "Against 31 measured amorphous metals it was 3% high on average, and its root-mean-square error in a change was 9%.", "g_per_cm3": 7.15}}